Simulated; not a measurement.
{"formula": "Ni2IrSn4", "space_group": "R-3m", "property": "Bader charges", "method": {"name": "r²SCAN, with Bader's analysis of the density", "program": "our DFT code", "known_error": "In our tests on over 100 crystals, our DFT code's and VASP's mean charges of an element differed by 0.01 e in the median, and by about 0.3 e at most, in perchlorates, where our DFT code's match a calculation with all the electrons."}, "notes": ["Sites are numbered by element in the order of the structure's list, and are given only where an element's atoms differ by 0.05 e or more.", "A Bader charge is not an oxidation state: in a salt it's usually smaller, and in an alloy it also counts how the atoms share the space.", "Our own script averages the atoms' charges, and gives any maximum of the density on a bond between two like atoms of a non-metal or metalloid to those atoms.", "Electrons between the atoms, as in an electride, count as an atom's unless the density has a maximum there.", "The values leave out spin–orbit coupling."], "structure": {"cell": {"a": 4.117, "c": 27.115}, "sites": [["Ir", "3a", 0, 0, 0], ["Ni", "6c", 0, 0, 0.0973], ["Sn", "6c", 0, 0, 0.1998], ["Sn", "6c", 0, 0, 0.3807]], "relaxed_in": "r²SCAN", "starting_structure": "a guess, made by putting other elements into a known structure and scaling its cell"}, "values": {"mean_charges_e": {"Ni": -0.41, "Ir": -1.09, "Sn": 0.48}, "charges_of_unlike_sites_e": {"Sn1": 0.28, "Sn2": 0.68}, "mean_basin_volumes_Å3": {"Ir": 22.3, "Ni": 14.5, "Sn": 20.4}}, "ground_state": {"method": "r²SCAN", "program": "our DFT code", "energy_above_hull_meV_per_atom": 56, "magnetic_order": "none"}, "notes_on_the_results": {"notes": ["The remaining notes are on the crystal's structure and ground state.", "Another structure of this formula, one from Alexandria in space group C2/m, lies 12 meV per atom below the crystal."]}, "run_times": {"this_property": ["Our DFT code, r²SCAN single point with Bader charges (7 atoms, 722 k-points): 35 s on 4 vCPUs (Intel Xeon)."]}}